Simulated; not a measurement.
{"formula": "Cs2NaFe(CN)6", "space_group": "P2_1/c", "property": "electronic permittivity and Born charges", "method": {"name": "HSE06 perturbation theory, with the ions held, on the structure from r²SCAN, in its magnetic order", "program": "dft", "known_error": "In our tests of HSE06 on 15 magnetic insulators, beside four in which it gave no value or didn't finish, the electronic permittivity was typically 6% from the measured one, and no crystal's mean error was much over 10%, except in two compounds of Eu, whose values were 20 and 51% too high."}, "notes": ["The indices and the reflectance, at normal incidence, hold well below the gap and above the vibrations, and the polarisability is by Clausius and Mossotti's relation. A single permittivity is a mean over directions, and the single index and the reflectance follow from the mean electronic permittivity. The principal indices are listed lowest first, and the birefringence is their spread.", "Tensors have x along a and y in the plane of a and b, and a Born tensor is that of the atom at its site's listed position, with a row for each direction of the field. An element's sites are numbered in the structure's order.", "The structure's stability wasn't tested in HSE06.", "The remaining notes are on the crystal's structure and ground state.", "r²SCAN can choose the wrong magnetic order, or give one to a crystal that really has none."], "caution": "Some of these results are doubtful; see the notes after them.", "structure": {"cell": {"a": 7.385, "b": 7.834, "c": 13.051, "beta": 123.8}, "sites": [["Cs", "4e", 0.2318, 0.0577, 0.7497], ["Na", "2a", 0, 0, 0], ["Fe", "2d", 0.5, 0, 0.5], ["C", "4e", 0.2699, 0.1429, 0.4767], ["C", "4e", 0.3349, 0.703, 0.9736], ["C", "4e", 0.369, 0.0083, 0.326], ["N", "4e", 0.1293, 0.2296, 0.4621], ["N", "4e", 0.2339, 0.6739, 0.4574], ["N", "4e", 0.2914, 0.0164, 0.2204]], "relaxed_in": "r²SCAN", "starting_structure": "a calculated one from the Materials Cloud three-dimensional crystals database, as copied in the data set Massive Atomic Diversity"}, "values": {"electronic_permittivity": 2.43, "refractive_index": 1.56, "principal_refractive_indices": [1.548, 1.56, 1.564], "birefringence": 0.016, "reflectance_below_the_gap": 0.047, "electronic_polarisability_Å3_per_formula_unit": 24.1, "electronic_permittivity_tensor": [[2.41, 0, 0.02], [0, 2.43, 0], [0.02, 0, 2.43]], "born_charges_e": [{"site": "Cs", "mean": 1.26, "tensor": [[1.25, 0.06, 0.05], [0.07, 1.25, 0.03], [-0.03, 0.08, 1.27]]}, {"site": "Na", "mean": 1.34, "tensor": [[1.3, 0.11, -0.12], [-0.1, 1.36, 0.02], [0.09, 0.03, 1.35]]}, {"site": "Fe", "mean": 0.07, "tensor": [[0.17, 0.03, -0.09], [0.02, 0.02, 0.02], [-0.09, 0, 0.02]]}, {"site": "C1", "mean": 0.18, "tensor": [[0.3, -0.17, 0.09], [-0.14, 0.15, 0.06], [0.09, 0.05, 0.1]]}, {"site": "C2", "mean": 0.2, "tensor": [[0.19, -0.19, 0.09], [-0.16, 0.31, 0.02], [0.09, 0.01, 0.11]]}, {"site": "C3", "mean": 0.19, "tensor": [[0.01, -0.01, -0.1], [-0.01, 0.17, -0.07], [-0.09, -0.02, 0.41]]}, {"site": "N1", "mean": -0.83, "tensor": [[-1.01, 0.26, -0.05], [0.22, -0.8, 0.06], [-0.08, 0.04, -0.69]]}, {"site": "N2", "mean": -0.86, "tensor": [[-0.79, -0.27, -0.09], [-0.23, -1.1, -0.14], [-0.09, -0.1, -0.7]]}, {"site": "N3", "mean": -0.85, "tensor": [[-0.68, 0.01, 0.12], [0.05, -0.67, 0.08], [0.11, 0.06, -1.19]]}]}, "ground_state": {"method": "r²SCAN", "program": "dft", "energy_above_hull_meV_per_atom": 95, "magnetic_order": "ferromagnetic", "kind_of_order_is_decided_in_this_method": false}, "notes_on_the_results": {"notes": ["Where the gap without exact exchange is narrow or closed, as it is here, HSE06's electronic permittivity can be far off.", "The remaining notes are on the crystal's structure and ground state.", "The crystal's relaxation began in space group P4/mnc with 32 atoms in the primitive cell, and didn't keep that symmetry.", "The magnetic order is undecided, since the lowest states are too close to rank with confidence. The spins lie 7.6 Å or more apart and hardly couple, so they would be paramagnetic at all but the lowest temperatures.", "Without a U, the gap in r²SCAN of a compound with moments on an open d shell can be several times too narrow."]}, "run_times": {"this_property": ["HSE06 single point (32 atoms, 18 k-points, spin-polarised): 2.4 min on 16 vCPUs (Intel Xeon).", "HSE06 DFPT permittivity and Born charges with their ground state (32 atoms, 18 k-points, further k-points of its own for the field's response, spin-polarised): 21 min on 32 vCPUs (Intel Xeon).", "Together these used 12 vCPU-hours."]}}